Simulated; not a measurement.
{"formula": "InF3", "space_group": "R-3c", "property": "point defect", "of": {"defect": "interstitial Li"}, "method": {"name": "HSE06 supercell at one k-point, with the atoms held where r²SCAN left them after a search in PBEsol, and corrected for its size", "program": "VASP 6.6.1, with our DFT code for the band gap and the permittivities, and pydefect 0.10.1 for the correction"}, "notes": ["Charges from +1 to −1 were calculated, in a supercell of 64 atoms whose images lie 10.6 Å apart. There, at one mean-value k-point, away from Γ, VASP relaxed six defect structures with PBEsol, and then, with r²SCAN, the best at each charge that the defect held. A relaxation stops, often at its first step in the second functional, once it is predicted to gain under 4 meV more in the first or 8 meV in the second, and that gain is counted. One that runs out of steps may have up to 50 meV left. The size correction (after Kumagai and Oba) uses a static permittivity of 5.8 to 6.5 by axis.", "Only the nearest neighbours are listed, so longer bonds may be left out.", "The remaining notes are on the crystal's structure and ground state.", "The gap of a halide in r²SCAN is typically 25 to 35% too narrow, by our tests."], "caution": "Some of these results are doubtful; see the notes after them.", "values": {"host_band_gap_eV": 6.45, "stable_charges": [1, 0], "further_charges_may_be_stable": true, "transition_levels": [{"charges": "+1/0", "above_valence_band_eV": null, "below_conduction_band_eV": null}]}, "structure": {"cell": {"a": 5.294, "c": 14.604}, "sites": [["In", "6b", 0, 0, 0], ["F", "18e", 0.3667, 0, 0.25]], "relaxed_in": "r²SCAN", "starting_structure": "a measured one from the Crystallography Open Database"}, "ground_state": {"method": "r²SCAN", "program": "our DFT code", "energy_above_hull_meV_per_atom": 0, "magnetic_order": "none"}, "notes_on_the_results": {"notes": ["VASP then ran HSE06 on two of the defect's structures and on the perfect cell, with the atoms held. Those are the states that were stable in r²SCAN or might become so, and the hybrid hasn't tested any other charge. The valence-band top is the perfect cell's highest level, moved by r²SCAN's step from its k-point to the true top, and the gap of 6.5 eV is HSE06's by our DFT code.", "As the Fermi level rises through the gap, the defect's charge goes from +1 to 0. (+1/0) isn't settled: at a charge of 0, the study in r²SCAN, with self-interaction taken out, traps its electron, and the hybrid binds it less than that study does, and by under 0.6 eV if at all, on a structure from that study. It isn't known whether the defect can turn negative.", "Counting from the valence-band top, the study from r²SCAN's energies, in the same gap, has (+1/0) at 5.86 eV. That study's energy at a charge of 0 isn't plain r²SCAN's, whose self-interaction tends to spread a carrier. The trapped electron's energy is taken from its orbital, as calculated in the same structure without that carrier. Not all of that study's levels are settled.", "At a charge of +1, it has 6 F at 1.99 to 2.17 Å.", "With self-interaction taken out, the study in r²SCAN traps an electron 0.59 eV from the conduction-band bottom, at a charge of 0. Methods can differ by half an eV or more on such a carrier, even on one structure.", "These further numbers aren't settled. A state at a charge of 0 isn't counted, since a carrier is bound less than in r²SCAN with its self-interaction taken out. If it is counted, then by HSE06's own states, at +1 and 0, (+1/0) lies 0.41 eV inside the conduction band.", "No starting structure put a second electron into the first one's distortion, so a state with two may lie lower than any here, which would deepen its level or add one.", "HSE06 often makes so wide a gap too narrow, by a few tenths of an eV or, in the widest, by over 2 eV, so levels may lie further from one edge or both than is given, and one just inside the true gap may be missed."], "on_the_method": {"known_error": "This sort of defect wasn't checked systematically, but donors' levels deeper than 0.1 eV were 0.3 eV from measured ones on average, and anion vacancies' 0.5 eV."}}, "run_times": {"this_property": ["Our DFT code, r²SCAN single point (8 atoms, 108 k-points): 9 s on 4 vCPUs (Intel Xeon Platinum 8375C).", "Our DFT code, HSE06 single point with band energies (8 atoms, 50 k-points, bands at 2 k-points): 12 s on 16 vCPUs (AMD EPYC).", "Our DFT code, r²SCAN single point with band energies (8 atoms, 196 k-points, bands at 4 k-points): 7 s on 4 vCPUs (AMD EPYC).", "Our DFT code, r²SCAN DFPT Γ-point phonons, permittivity and Born charges with their ground state (8 atoms, 108 k-points, further k-points of its own for the field's response): 16 s on 16 vCPUs (AMD EPYC).", "pydefect, finite-size charge corrections, 14 runs: 2 to 3 s each on 4 vCPUs, summing to 40 s.", "Its runs, timed or not, include those on the perfect crystal, and the semilocal search for the defect's structures."]}}